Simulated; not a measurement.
{"formula": "K3ReTeO8", "space_group": "R3m", "property": "relaxed structure and formation energy", "method": {"name": "r²SCAN", "program": "dft", "known_error": "On oxides and halides in our tests, it missed measured formation enthalpies by 0.07 eV per atom and volumes by 1% on average. Its competing phases and elements may have used any of our builds. Put on one zero, their energies agreed within 0.13 meV per atom in nine of ten, but about one magnetic run in fifty ended in another state."}, "notes": ["A learned potential took the relaxation's first steps, and DFT finished it. No distortion of lower symmetry was looked for, except any that an order of spins or orbitals brings, so the crystal may be unstable against one.", "The values with spin–orbit coupling rest on a further run, with no atom moved. All the others leave it out.", "The hull is built from a list of measured and predicted phases of these elements, in the same method. Most of those were relaxed by a learned potential and then loosely by DFT, which in a few left the potential's cell as it was.", "In our tests the cohesive energies of 22 transition metals missed by 0.4 eV per atom on average, and a compound carries its elements' errors in proportion.", "A label such as K1 counts that element's sites, in the structure's order.", "The formation energy is relative to bcc K, hcp Re, trigonal Te and O₂ molecules.", "Our list of phases has no other structure of this formula, so none was compared.", "The gap in r²SCAN is typically 20 to 30% too narrow, by our tests."], "structure": {"cell": {"a": 6.074, "c": 21.297}, "sites": [["K", "3a", 0, 0, 0], ["K", "3a", 0, 0, 0.1884], ["K", "3a", 0, 0, 0.3922], ["Re", "3a", 0, 0, 0.5975], ["Te", "3a", 0, 0, 0.7897], ["O", "3a", 0, 0, 0.5165], ["O", "3a", 0, 0, 0.8754], ["O", "9b", 0.1623, 0.8377, 0.7602], ["O", "9b", 0.1781, 0.8219, 0.2911]], "relaxed_in": "r²SCAN", "before_relaxation": {"source": "a calculated one, made by putting other elements into a structure from the Materials Project or the Crystallography Open Database and relaxing it with the learned potential PET-OMat", "space_group": "R3m", "cell": {"a": 6.208, "c": 21.82}, "sites": [["K", "3a", 0, 0, 0], ["K", "3a", 0, 0, 0.1869], ["K", "3a", 0, 0, 0.3938], ["Re", "3a", 0, 0, 0.5962], ["Te", "3a", 0, 0, 0.7894], ["O", "3a", 0, 0, 0.5161], ["O", "3a", 0, 0, 0.8741], ["O", "9b", 0.1614, 0.8386, 0.7604], ["O", "9b", 0.1792, 0.8208, 0.2896]]}}, "values": {"formation_energy_eV_per_atom": -1.767, "energy_above_hull_meV_per_atom": 21, "cohesive_energy_eV_per_atom": 4.47, "band_gap_eV": 3.65, "gap_is_direct": false, "least_direct_gap_eV": 3.68, "density_g_per_cm3": 4.09, "volume_Å3_per_atom": 17.45, "magnetic_order": "none", "formation_energy_with_spin_orbit_eV_per_atom": -1.757, "band_gap_with_spin_orbit_eV": 3.62, "least_direct_gap_with_spin_orbit_eV": 3.66, "dimensions_of_bonding": 3, "is_polar": true, "nearest_neighbours_Å": {"Re–O": 1.72, "Te–O": 1.82, "K–O": 2.65}, "neighbours": {"K1": "10 O (1 at 2.65, 3 at 2.68 and 6 at 3.17 Å)", "K2": "12 O (6 at 2.71 to 2.88 and 6 at 3.51 to 3.53 Å) [distorted KO₁₂ icosahedron]", "K3": "10 O (1 at 2.65, 3 at 2.85 and 6 at 3.13 Å)", "Re": "4 O (1 at 1.72 and 3 at 1.73 Å) [ReO₄ tetrahedron]", "Te": "4 O at 1.82 Å [TeO₄ tetrahedron]", "O1": "1 Re at 1.72 Å and 4 K (1 at 2.65 and 3 at 3.51 Å)", "O2": "1 Te at 1.82 Å and 4 K (1 at 2.65 and 3 at 3.53 Å)", "O3": "1 Te at 1.82 Å and 4 K (1 at 2.68, 1 at 2.71 and 2 at 3.13 Å)", "O4": "1 Re at 1.73 Å and 4 K (1 at 2.85, 1 at 2.88 and 2 at 3.17 Å)"}, "shortest_distances_of_other_pairs_Å": {"K–K": 3.72, "K–Te": 3.76, "K–Re": 3.8}, "lowest_mixture_of_other_formulas": [{"formula": "K2TeO4", "space_group": "C2/c", "share_of_atoms": 0.538, "formation_energy_eV_per_atom": -1.558, "structure_is_from": "our own calculations"}, {"formula": "KReO4", "space_group": "I4_1/a", "share_of_atoms": 0.462, "formation_energy_eV_per_atom": -2.054, "structure_is_from": "the Materials Project"}], "energy_above_that_mixture_meV_per_atom": 21}, "notes_on_the_results": {"notes": ["No moments survive from a start with parallel spins.", "The band gap is indirect, from Γ to a point near k = (0.33, 0, 1.33). The least direct gap lies at the zone-boundary point k = (0, 0, 1.5). Here k is in the reciprocal axes of the conventional cell."]}, "run_times": {"relaxation_and_ground_state": ["The learned potential PET-MAD, first guess at the structure, which DFT may not use (13 atoms): 16 s on 4 vCPUs (AMD EPYC).", "r²SCAN single point, 3 runs (13 atoms): from 8 s (36 k-points) to 19 s (196 k-points) on 4 vCPUs (Intel Xeon), summing to 40 s.", "r²SCAN relaxation (13 atoms, 50 k-points, 5 steps): 12 s on 4 vCPUs (Intel Xeon).", "r²SCAN single point with band energies, 2 runs (13 atoms, 50 k-points): 14 s (bands at 24 k-points) and 21 s (bands at 49 k-points) on 4 vCPUs (Intel Xeon).", "r²SCAN+SOC single point with band energies (13 atoms, 36 k-points, bands at 12 k-points): 11 s on 16 vCPUs (Intel Xeon).", "Together these used 9.8 vCPU-minutes."]}}